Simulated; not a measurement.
{"formula": "C8H4BrNO3", "space_group": "Pna2_1", "property": "band gap", "method": {"name": "HSE06, without phonons or spin–orbit coupling, but for the values that name the coupling", "program": "dft", "known_error": ""}, "notes": ["Coordinates of k are in the reciprocal axes of the conventional cell."], "structure": {"cell": {"a": 24.626, "b": 5.996, "c": 5.08}, "sites": [["C", "4a", 0.0281, 0.2029, 0], ["C", "4a", 0.092, 0.8977, 0.0698], ["C", "4a", 0.0931, 0.2318, 0.3507], ["C", "4a", 0.1151, 0.0242, 0.2859], ["C", "4a", 0.115, 0.357, 0.5562], ["C", "4a", 0.1586, 0.2725, 0.6971], ["C", "4a", 0.159, 0.9392, 0.4274], ["C", "4a", 0.1802, 0.064, 0.6311], ["H", "4a", 0.0325, 0.4599, 0.259], ["H", "4a", 0.0979, 0.5175, 0.6083], ["H", "4a", 0.1757, 0.7785, 0.374], ["H", "4a", 0.1757, 0.369, 0.8576], ["O", "4a", 0.0093, 0.7264, 0.3668], ["O", "4a", 0.0502, 0.0027, 0.932], ["O", "4a", 0.1058, 0.7163, 0.9948], ["N", "4a", 0.0493, 0.3092, 0.209], ["Br", "4a", 0.2394, 0.9464, 0.8246]], "relaxed_in": "r²SCAN+rVV10", "starting_structure": "a measured one from the Crystallography Open Database"}, "values": {"band_gap_eV": 3.58, "gap_type": "direct", "valence_top_at": "zone-boundary point k = (0.5, 0.5, 0.5)", "conduction_bottom_at": "zone-boundary point k = (0.5, 0.5, 0.5)", "least_direct_gap_eV": 3.58, "band_gap_with_spin_orbit_eV": 3.58}, "ground_state": {"method": "r²SCAN+rVV10", "program": "dft", "energy_above_hull_meV_per_atom": 232, "band_gap_eV": 2.83, "magnetic_order": "none"}, "notes_on_the_results": {"notes": ["Spin–orbit coupling doesn't change the gap in r²SCAN on this structure, and so is taken not to change HSE06's."]}, "run_times": {"this_property": ["HSE06 single point with band energies (68 atoms, 18 k-points, bands at 6 k-points): 77 s on 32 vCPUs (Intel Xeon).", "r²SCAN single point, 2 runs (68 atoms): 7 s (18 k-points) and 13 s (60 k-points) on 16 vCPUs (AMD EPYC).", "r²SCAN single point with band energies, 6 runs (68 atoms, 18 k-points): from 30 s (bands at 6 k-points) to 76 s (bands at 59 k-points) on 16 vCPUs (Intel Xeon), summing to 4.7 min.", "r²SCAN+SOC single point with band energies (68 atoms, 18 k-points, with a search for the band edges over many further k-points): 5.1 min on 16 vCPUs (Intel Xeon).", "Together these used 3.4 vCPU-hours.", "Of these, the runs added for a study of the band edges with spin–orbit coupling (methods run: r²SCAN, r²SCAN+SOC) used 2.7 vCPU-hours.", "A calculation may also rest on runs that weren't added for it."]}}